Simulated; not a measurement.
{"formula": "Gd3OsAl3Ge2", "space_group": "P-62m", "property": "plasma frequency and Fermi velocity", "method": {"name": "r²SCAN", "program": "The DFT code and BoltzTraP2 26.3.1", "known_error": "In our tests on 28 metals, its plasma frequencies missed the measured ones by 13% in the median and were mostly too high, most of all in the magnets Fe and FeSn, at 1.7 and 2.6 times the measured."}, "notes": ["BoltzTraP2 interpolated the bands from 112 irreducible k-points. The sums over the Fermi surface are at 300 K, without spin–orbit coupling. The plasma frequency is Drude's, unscreened. All electrons are taken to have one mean free path λ, which isn't calculated. Correlations that make electrons heavier are left out.", "These are the figures of the magnetic order that is given, and can change much with that order.", "The remaining notes are on the crystal's structure and ground state.", "r²SCAN can choose the wrong magnetic order in a metal."], "structure": {"cell": {"a": 7.01, "c": 4.279}, "sites": [["Gd", "3f", 0.4154, 0, 0], ["Os", "1a", 0, 0, 0], ["Al", "3g", 0.7771, 0, 0.5], ["Ge", "2d", "1/3", "2/3", 0.5]], "relaxed_in": "r²SCAN", "starting_structure": "a calculated one from the Open Quantum Materials Database"}, "values": {"plasma_frequency_eV": 2.17, "rms_fermi_velocity_1e5_m_per_s": 4.01, "resistivity_times_mean_free_path_1e-16_ohm_m2": 45.9, "lowest_plasma_frequency_eV": 2.1, "highest_plasma_frequency_eV": 2.3, "resistivity_times_mean_free_path_along_best_axis_1e-16_ohm_m2": 42.5, "resistivity_times_mean_free_path_along_worst_axis_1e-16_ohm_m2": 47.9, "spin_polarisation_of_current_percent": 26}, "ground_state": {"method": "r²SCAN", "program": "dft", "energy_above_hull_meV_per_atom": 0, "magnetic_order": "ferromagnetic"}, "notes_on_the_results": {"notes": ["The plasma frequency is 2.10 eV in the ab plane and 2.30 along c, with a root mean square of 2.17.", "The resistivity times λ is 47.9 × 10⁻¹⁶ Ω m² in the ab plane and 42.5 along c, with a harmonic mean of 45.9.", "The mean plasma frequency is 1.72 eV for the majority spin and 1.32 eV for the minority spin, which add in squares. In these sums the two spins have 0.09 and 0.14 states per eV and atom, with root-mean-square velocities of 5.03 and 3.15 × 10⁵ m/s. With one relaxation time, the current's spin polarisation is 26%, in favour of the majority spin."]}, "run_times": {"this_property": ["r²SCAN single point with band energies, 3 runs (9 atoms, 576 k-points, spin-polarised): from 27 s (bands at 48 k-points) to 55 s (bands at 320 k-points) on 16 vCPUs (Intel Xeon), summing to 2.1 min.", "BoltzTraP2, band interpolation and Boltzmann transport, 2 runs (9 atoms, 11 bands): 5 s (48 irreducible k-points) and 5 s (112 irreducible k-points) on 4 vCPUs (AMD EPYC).", "Together these used 35 vCPU-minutes."]}}